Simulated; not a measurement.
{"formula": "Cu4GaAl", "space_group": "C2/m", "property": "optical response and colour of a metal", "method": {"name": "r²SCAN", "program": "dft", "known_error": "In our tests on 21 metals, its reflectance near 633 nm missed the measured one by 4 percentage points in the median, but by 19 to 28 in copper, TiN and AuAl₂, and in an earlier test by 38 in VN."}, "notes": ["The spectrum is that of independent particles, without local fields or spin–orbit coupling. The free electrons' damping isn't calculated, but taken as 0.1 eV. The transitions between bands are smeared by 0.1 eV, and their lifetimes, which would smooth peaks and dips, are left out.", "A reflectance is a flat surface's at normal incidence, and the colour is that of its mirror reflection in daylight. They and ε are means over polarisations. The film is free-standing and has that mean ε, and the sunlight is AM1.5G. The sphere is far smaller than the wavelength, and a value for a range is a mean over photon energy.", "r²SCAN puts the filled d bands of Cu too high, so any transitions from them begin too low, in a true metal by some tenths of an eV.", "The lowest plasmon is taken as the first energy at which ε₁ rises through zero with an ε₂ under 2, or under 5 if that zero is sharp. The strongest peak of energy loss can lie far higher. Over 8 eV ε₁ often grazes zero, so the plasmon can be many eV wide, and another zero could have counted. Its energy hasn't been tested against measurement."], "structure": {"cell": {"a": 8.429, "b": 3.4, "c": 5.481, "beta": 108.93}, "sites": [["Cu", "4i", 0.3322, 0, 0.6645], ["Cu", "4i", 0.3335, 0, 0.1683], ["Ga", "2a", 0, 0, 0], ["Al", "2c", 0, 0, 0.5]], "relaxed_in": "r²SCAN", "starting_structure": "a calculated one from the Alexandria database"}, "values": {"unscreened_plasma_energy_of_free_electrons_eV": 8.12, "least_unscreened_plasma_energy_over_polarisations_eV": 7.31, "polarisation_of_plasmon_and_onset": "in the direction in which the crystal conducts best", "lowest_plasmon_eV": 15.8, "interband_onset_eV": null, "reflectance_percent": {"450 nm": 59, "550 nm": 65, "633 nm": 67, "650 nm": 68}, "permittivity_at_633_nm": {"ε1": -12, "ε2": 15}, "interband_ε2": {"0.5 eV": 41, "0.75 eV": 34, "1 eV": 21, "1.25 eV": 15, "1.5 eV": 13, "2 eV": 14, "3 eV": 10, "5 eV": 7.2}, "plasmonic_quality_−ε1/ε2_at_633_nm": 0.77, "colour_CIELAB": {"L*": 84, "a*": 0, "b*": 4, "C*": 4}, "sunlight_absorbed_by_an_opaque_piece_percent": 25, "daylight_through_a_10_nm_film_percent": 27, "width_of_hyperbolic_range_eV": 0.0, "absorption_of_a_small_sphere_in_water_um2_per_um3": {"400 to 700 nm": 19, "700 to 1350 nm": 3.0}, "mean_interband_ε2_from_800_to_2500_nm": 24}, "ground_state": {"method": "r²SCAN", "program": "dft", "energy_above_hull_meV_per_atom": 36, "magnetic_order": "none"}, "notes_on_the_results": {"notes": ["The free electrons' plasma energy is 8.12 eV (8.8 along b, 8.2 at 6° from c and 7.3 nearly perpendicular to the bc plane). The plasmon is given for light polarised in the direction in which the crystal conducts best. With the transitions between bands, the lowest plasmon lies at 15.80 eV, where that polarisation's ε₁ rises through zero and ε₂, with the free electrons' part, is 0.92.", "For light polarised in the direction in which the crystal conducts best, the ε₂ of the transitions between bands is already over 1 at 0.3 eV, the lowest energy that is looked at, so no onset is given. A clear window, in which it stays under 1 just above the plasmon, is looked for only where the plasmon lies under 5 eV.", "At 633 nm, depending on the polarisation, the reflectance runs from 62 to 71%, a contrast of 10 points by the unrounded values.", "The absorption of a small sphere of it in water has no strong, clear peak between 0.5 and 5 eV, but rises to 71 μm² per μm³ by 5 eV. The sphere's plasmon needs ε₁ near −3.5 and a small ε₂."]}, "run_times": {"this_property": ["r²SCAN single point with independent-particle optics (6 atoms, 800 k-points, 400-point k-mesh for the optics, 72 bands, k·p interpolation between the k-points): 86 s on 4 vCPUs (AMD EPYC)."]}}